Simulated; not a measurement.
{"formula": "Fe3Ni2Pd", "space_group": "Cmmm", "property": "magnetic moments under pressure", "method": {"name": "r²SCAN, from cells of slightly less and more volume with the shape and atoms relaxed, at 0 K", "program": "dft", "known_error": "In our tests of r²SCAN on three strongly magnetic metals, the net moment's fall with pressure was within 12% of the measured one in two of them, but three times too small in YFe₂, and in 29 crystals whose d ln m/d ln V was 1 or more, another meta-GGA found no magnetic order in half, and typically differed by a factor of two in the rest."}, "notes": ["The remaining notes are on the crystal's structure and ground state.", "r²SCAN puts the magnetic metals Cr, Fe and Co too low in energy beside many of their compounds, so one that has been made can seem unstable, most of all where that element is among its competing phases.", "r²SCAN can give a metal moments that are too large, or that the real one lacks, and can choose the wrong order."], "values": {"log_moment_slope_with_log_volume": 0.45, "hydrostatic_bulk_modulus_GPa": 188}, "structure": {"cell": {"a": 3.652, "b": 10.821, "c": 3.652}, "sites": [["Fe", "2a", 0, 0, 0], ["Fe", "4i", 0, 0.3276, 0], ["Ni", "4j", 0, 0.1703, 0.5], ["Pd", "2c", 0.5, 0, 0.5]], "relaxed_in": "r²SCAN", "starting_structure": "a calculated one from the Alexandria database"}, "ground_state": {"method": "r²SCAN", "program": "dft", "energy_above_hull_meV_per_atom": 25, "magnetic_order": "ferromagnetic"}, "notes_on_the_results": {"notes": ["With 2% less and more volume (steps of 0.02 in ln V), and the shape and atoms relaxed, in the same magnetic order, the pressure changes by +3.93 and −3.58 GPa, which is a bulk modulus of 188 GPa. Each 1% of volume changes a by 0.37%, b by 0.36% and c by 0.27%.", "The integral of the spin density's size, which is 2.00 μB per atom, changes by −0.92% when squeezed and by +0.88% when stretched, so d ln m/d ln V is 0.45. The net moment changes by −0.080 and +0.075 μB per formula unit."]}, "run_times": {"this_property": ["r²SCAN relaxation in a fixed cell, 8 runs (6 atoms, 1,200 k-points, spin-polarised): from 8 s to 33 s (both of those: 3 steps) on 16 vCPUs, summing to 2.2 min."]}}